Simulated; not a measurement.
{"formula": "YCu4Ge2", "space_group": "Cmmm", "property": "optical response and colour of a metal", "method": {"name": "r²SCAN", "program": "dft", "known_error": "In our tests on 21 metals, its reflectance near 633 nm missed the measured one by 4 percentage points in the median, but by 19 to 28 in copper, TiN and AuAl₂, and in an earlier test by 38 in VN."}, "notes": ["The spectrum is that of independent particles, without local fields or spin–orbit coupling. The free electrons' damping isn't calculated, but taken as 0.1 eV. The transitions between bands are smeared by 0.1 eV, and their lifetimes, which would smooth peaks and dips, are left out.", "A reflectance is a flat surface's at normal incidence, and the colour is that of its mirror reflection in daylight. They and ε are means over polarisations. The film is free-standing and has that mean ε, and the sunlight is AM1.5G. The sphere is far smaller than the wavelength, and a value for a range is a mean over photon energy.", "r²SCAN puts the filled d bands of Cu too high, so any transitions from them begin too low, in a true metal by some tenths of an eV.", "The lowest plasmon is taken as the first energy at which ε₁ rises through zero with an ε₂ under 2, or under 5 if that zero is sharp. The strongest peak of energy loss can lie far higher. Over 8 eV ε₁ often grazes zero, so the plasmon can be many eV wide, and another zero could have counted. Its energy hasn't been tested against measurement."], "values": {"unscreened_plasma_energy_of_free_electrons_eV": 6.1, "least_unscreened_plasma_energy_over_polarisations_eV": 5.51, "polarisation_of_plasmon_and_onset": "along b", "lowest_plasmon_eV": 15.28, "interband_onset_eV": null, "reflectance_percent": {"450 nm": 50, "550 nm": 53, "633 nm": 54, "650 nm": 54}, "permittivity_at_633_nm": {"ε1": -2.8, "ε2": 14}, "interband_ε2": {"0.5 eV": 45, "0.75 eV": 33, "1 eV": 25, "1.25 eV": 20, "1.5 eV": 13, "2 eV": 13, "3 eV": 9.7, "5 eV": 7.6}, "plasmonic_quality_−ε1/ε2_at_633_nm": 0.2, "colour_CIELAB": {"L*": 78, "a*": 0, "b*": 4, "C*": 4}, "sunlight_absorbed_by_an_opaque_piece_percent": 37, "daylight_through_a_10_nm_film_percent": 32, "width_of_hyperbolic_range_eV": 0.0, "absorption_of_a_small_sphere_in_water_um2_per_um3": {"400 to 700 nm": 21, "700 to 1350 nm": 6.3}, "mean_interband_ε2_from_800_to_2500_nm": 26}, "structure": {"cell": {"a": 4.009, "b": 13.29, "c": 4.012}, "sites": [["Y", "2a", 0, 0, 0], ["Cu", "4i", 0, 0.3081, 0], ["Cu", "4j", 0, 0.1912, 0.5], ["Ge", "4j", 0, 0.406, 0.5]], "relaxed_in": "r²SCAN", "starting_structure": "a guess, made by putting other elements into a known structure and scaling its cell"}, "ground_state": {"method": "r²SCAN", "program": "dft", "energy_above_hull_meV_per_atom": 57, "magnetic_order": "none"}, "notes_on_the_results": {"notes": ["The free electrons' plasma energy is 6.10 eV (5.7 along a, 6.9 along b and 5.5 along c). The plasmon is given for light polarised along b, where the crystal conducts best. With the transitions between bands, the lowest plasmon lies at 15.28 eV, where that polarisation's ε₁ rises through zero and ε₂, with the free electrons' part, is 0.61.", "For light polarised along b, the ε₂ of the transitions between bands is already over 1 at 0.3 eV, the lowest energy that is looked at, so no onset is given. A clear window, in which it stays under 1 just above the plasmon, is looked for only where the plasmon lies under 5 eV.", "At 633 nm, by axis, ε is −2.0 + 11i along a, −10 + 14i along b and 4.0 + 17i along c. Depending on the polarisation, it reflects 48% along a, 66% along b and 47% along c, a contrast of 19 points.", "The absorption of a small sphere of it in water has no strong, clear peak between 0.5 and 5 eV, but rises to 66 μm² per μm³ by 5 eV. The sphere's plasmon needs ε₁ near −3.5 and a small ε₂.", "From 1.64 eV to 3.42 eV, ε₁ is negative for one polarisation and positive for another, and that is the widest of several such stretches. But to count as hyperbolic it has to be larger in size than ε₂ in both, and no such range is 0.05 eV wide. Within that stretch it comes nearest at 1.88 eV, where ε is −3.4 + 11i along a, −11 + 13i along b and 4.3 + 15i along c.", "The remaining notes are on the crystal's structure and ground state.", "Another structure of this formula, one from Alexandria in space group P4_2/mnm, lies 15 meV per atom below the crystal."]}, "run_times": {"this_property": ["r²SCAN single point with independent-particle optics (7 atoms, 576 k-points, 97 bands, k·p interpolation between the k-points): 1.7 min on 4 vCPUs (Intel Xeon)."]}}